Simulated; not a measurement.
{"step": "SiH2Br* → SiH2* + Br*", "face": "hexagonal MoSi₂(10-11)", "about": "Part of a network of reactions for the thermal atomic layer deposition of MoSi2 on itself. The slab was cut from the crystal at rev-vdW-DF2's lattice (a = 4.612, c = 6.600 Å), and is 6.8 Å thick, with its lowest 45% of atoms held and Si outermost. In rev-vdW-DF2 it had the lowest surface energy, by only 0.7%, of 24 endings of 6 low-index faces that aren't polar, each in its smallest cell, at chemical potentials midway between those of the film's equilibria with its two neighbouring solids. In rev-vdW-DF2's tests of this slab with Cl, CO and an adatom, a finer k-mesh than the energies' moved an energy of adsorption by up to 0.02 eV (1.5%), a wider cell (where the site was the same) by 0.02 eV (1.3%), and more held layers by 0.03 eV (2.0%), where the percentages are of those energies' mean size. The solid MoSi2 of a cycle's reactions is the usual form, against which this one's static energy is +0.028 eV an atom in rev-vdW-DF2. The film is taken to be this form of the crystal, though it may grow in another, or be amorphous.", "method": "Plane-wave PAW DFT in our DFT code. rev-vdW-DF2 made the structures and vibrations, from starts that learned potentials proposed, and r²SCAN+rVV10, optB88-vdW and RPBE are single points on those structures. optB88-vdW is close kin to rev-vdW-DF2, so their agreement shows little, and RPBE has no dispersion, so it binds large fragments too weakly. A star marks what is adsorbed. Each fragment is alone in its cell on a clean face, where a film that grows is crowded and rough. Energies are electronic, with no zero-point energy unless they say so. The slab is Mo18Si42, with its lowest 27 atoms held, in a cell of 1.07 nm² by 22.5 Å, with a dipole correction. Its k-mesh is 2×2 shifted for structures and 3×3 for energies, which are extrapolated from a Gaussian smearing of 0.2 eV. Each energy had a search for lower electronic states. rev-vdW-DF2's also tested for a magnet, and the other methods have spin only where it found one. Wavenumbers are with the slab held still, so by the reduced mass the stretch of a bond to one of its atoms is too low, by up to about half where that atom is much the lighter. Reactants and products are each at their lowest found, and apart, from runs that aren't among those timed here. Atoms count as bonded within 1.22 times the sum of their covalent radii plus 0.1 Å, and hollows of different stacking aren't told apart.", "search": "The learned potential PET-MAD began 18 scans and 40 guesses with the bonds half made, and refined the lowest, which it also tried at 24 other places. Another learned potential climbed from 32 copies of the lowest tops. DFT tried 2 of the lowest paths, and a lower one may exist. Moves between sites and conformers are taken to be faster than the step. One calculator jumped between all these structures, which is the likely cause of any warning on its trajectory's energy.", "known_errors": ["Against 15 barriers of small molecules on Ru, Rh, Ir and NiAl, derived from measurements (three are those of functionals that match molecular beams, one of them RPBE), the mean absolute error was 0.41 eV (46% of the mean size) in rev-vdW-DF2, 0.50 (55%) in r²SCAN+rVV10, 0.35 (39%) in optB88-vdW and 0.16 (18%) in RPBE. On average rev-vdW-DF2 put the 7 from the gas 0.56 eV (77%) too low, the 5 splittings on the surface 0.29 eV (31%) too low and the 3 recombinations 0.28 eV (22%) too high. In rev-vdW-DF2, 29 differences between them of over 0.2 eV (0.87 on average) were 58% off, and 86% had the right sign. So rev-vdW-DF2 missed our pass mark (0.2 eV and 25%, with differences under 50% off and 85% right in sign). RPBE met it. Trends between faces are barely tested. No measured case had a halogen, a precursor or a large ligand, or was on Mo or a silicide.", "A random 162 steps were searched again on PET-MAD alone, about three times as hard and from another seed. In rev-vdW-DF2 its top was over 0.1 eV lower (about 14% of a typical barrier) in 24, and that much higher in 11. Only 10 of the lower ones were converged saddles that lead to the products, and those were at most 0.5 eV lower.", "As a test of the program alone, VASP made r²SCAN+rVV10 single points on the same structures for 1099 steps of smaller fragments without spin. Its barriers differed from our DFT code's by a mean 0.004 eV (0.6% of their mean size), and by at most 0.03."], "outcome": "The top is a saddle that was converged on DFT's forces, with a negative curvature along its mode. DFT relaxations from its two sides gave the structures before and after it. Those could stop at 0.05 eV/Å, so either may be a shelf and no true minimum.", "top_above_the_reactants_eV": {"rev-vdW-DF2": 0.03, "r²SCAN+rVV10": 0.04, "optB88-vdW": 0.03, "RPBE": 0.07, "range": "0.04 eV, of values near zero (0.01 eV without RPBE)"}, "reaction_energy_eV": {"rev-vdW-DF2": -0.71, "r²SCAN+rVV10": -0.88, "optB88-vdW": -0.61, "RPBE": -0.57, "range": "0.31 eV, 45% of their mean size (0.27 eV without RPBE)", "signs": "agree"}, "rates": {"about": "By transition-state theory, at kT/h over the highest in free energy of the top and the two sides, with no tunnelling, diffusion or count of equivalent paths. Where two fragments meet, a constant is per site, and is to be multiplied by both coverages. The adsorbate's atoms vibrate harmonically on a rigid slab, with imaginary modes and those under 50 cm⁻¹ raised to that, which understates the entropy of what is loosely bound.", "°C": [200, 300, 400], "forward": {"rev-vdW-DF2_zero_point_change_to_the_top_eV": -0.01, "rev-vdW-DF2_prefactor_over_the_top_at_300_°C_per_s": "2.1e+12", "log10_rate_constant_per_s": {"rev-vdW-DF2": [12.0, 12.1, 12.1], "r²SCAN+rVV10": [12.0, 12.1, 12.1], "optB88-vdW": [12.1, 12.2, 12.2], "RPBE": [11.6, 11.8, 11.9], "range": [0.5, 0.4, 0.3], "range_without_RPBE": [0.1, 0.1, 0.1]}}, "backward": {"rev-vdW-DF2_zero_point_change_to_the_top_eV": 0.03, "rev-vdW-DF2_prefactor_over_the_top_at_300_°C_per_s": "1.1e+13", "log10_rate_constant_per_s": {"rev-vdW-DF2": [4.8, 6.2, 7.2], "r²SCAN+rVV10": [3.0, 4.7, 6.0], "optB88-vdW": [5.9, 7.2, 8.1], "RPBE": [5.9, 7.1, 8.0], "range": [2.9, 2.5, 2.1], "range_without_RPBE": [2.9, 2.5, 2.1]}}}, "in_rev-vdW-DF2": {"apart": {"SiH2Br*": "Si to 1 Mo and 1 Si", "Br*": "Br to 1 Mo and 1 Si", "SiH2*": "Si to 2 Mo and 2 Si; H to 1 Mo"}, "along_the_path": {"before": {"eV_against_the_top_on_the_structures_mesh": -0.03, "parting_Si1–Br4_Å": 2.51, "bonded": "Si to 1 Mo and 2 Si; Br to 1 Si"}, "top": {"eV_against_the_top_on_the_structures_mesh": 0.0, "parting_Si1–Br4_Å": 2.92, "bonded": "Si to 1 Mo and 1 Si; Br to 1 Si"}, "after": {"eV_against_the_top_on_the_structures_mesh": -0.25, "parting_Si1–Br4_Å": 3.76, "bonded": "Si to 1 Mo and 1 Si; Br to 1 Si"}}, "at_the_top": {"bonds_to_the_slab_Å": {"Si1–Mo(s)": [2.46], "Si1–Si(s)": [2.84], "Br4–Si(s)": [2.45]}, "own_bonds_Å": {"Si1–H2": 1.51, "Si1–H3": 1.5}, "bader_charge_e": -0.42, "bader_charges_e": {"Si1": 1.4, "H2": -0.64, "H3": -0.63, "Br4": -0.54}, "work_function_eV": {"clean": 5.07, "with_it": 5.06}, "d_band_centre_of_the_bonded_atoms_when_clean_eV": -0.1, "largest_move_of_a_slab_atom_Å": 0.21, "wavenumbers_cm-1": "70i 49 75 114 135 301 433 504 650 956 2029 2094", "structure_Å": "Si1 0.00 0.00 1.24; H2 1.30 -0.34 1.92; H3 -0.87 0.47 2.37; Br4 -0.33 -2.86 1.79; Mo(s) -0.14 0.46 -1.17; Si(s) -2.38 -0.90 -0.02; Si(s) -0.82 -3.58 -0.50"}}, "notes_on_the_results": {"doubts": ["Br* moves an atom of the slab by 0.8 Å, so it doesn't simply lie on the face as that was cut."]}, "run_times": ["a search for a fragment's poses with the learned potential PET-MAD (64 atoms): 179 s on 16 vCPUs (Intel Xeon).", "a search for a step's saddles with the learned potential PET-MAD (64 atoms): 286 s on 16 vCPUs (AMD EPYC).", "rev-vdW-DF2 search for a saddle and its ends in our DFT code, with the learned potential PET-MAD choosing the steps (64 atoms): 231 s on 16 vCPUs (AMD EPYC).", "rev-vdW-DF2 relaxation of a slab in our DFT code (60 atoms): 35 s on 16 vCPUs (Intel Xeon).", "rev-vdW-DF2 single point on a slab in our DFT code, with a search for lower electronic states, 3 runs (60 to 64 atoms): 17 to 327 s each on 16 vCPUs (AMD EPYC, Intel Xeon).", "r²SCAN+rVV10 single point on a slab in our DFT code, with a search for lower electronic states, 2 runs (60 to 64 atoms): 55 to 61 s each on 16 vCPUs (AMD EPYC).", "optB88-vdW single point on a slab in our DFT code, with a search for lower electronic states, 2 runs (60 to 64 atoms): 28 to 101 s each on 16 vCPUs (AMD EPYC, Intel Xeon).", "RPBE single point on a slab in our DFT code, with a search for lower electronic states, 2 runs (60 to 64 atoms): 12 to 34 s each on 16 vCPUs (AMD EPYC, Intel Xeon).", "searches for saddles and their ends with a learned potential, and not DFT (64 atoms): 16 s on one shared H100.", "rev-vdW-DF2 force constants of an adsorbate by finite differences in our DFT code (64 atoms): 531 s on 16 vCPUs (Intel Xeon)."]}